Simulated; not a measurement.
{"series": "HfO2 with 2n Cr on cation sites and n anion vacancies, in a cell of 32 formula units, stress-free", "what_changes": "the number n", "about": "These values are gathered from the members' own records, and the series may have further members that aren't given here. A pair of members is compared in the methods that have both. The methods disagree on it if two put it in opposite orders, each by more than any stated margin, and it's otherwise too close to tell if one is within that margin. Signs are counted likewise. A percentage is null where the mean size is within the margin. Agreement between methods doesn't show that they're right.", "quantities": [{"quantity": "the monoclinic (P2₁/c) phase's energy over the polar phase's, in meV per formula unit", "methods_and_checks": ["DFT, from structures that the learned potential PET-MAD proposed. Each semilocal functional has its own relaxations, and any other method is a single point on those of r²SCAN+rVV10. The nearest checks against measurements follow, for r²SCAN+rVV10. The tetragonal phase's energy over the monoclinic's at 0 K, against the heats of that change in hot HfO2 and ZrO2: 28% too high on 2 values (mark 30%); the change is 98% off. This missed our marks. Whether the dopants with which one lab found a high remanent polarisation (Y, La, Sr, Ba, Nd, Sm and Er) favour polar over monoclinic HfO2, at 6.25%, more than those with a low one (Al, Ga, In, Mg, Co and Ni): 42 of 42 pairs go the right way. This met our marks. The order within either group wasn't tested. Which way HfO2's phases move with more Y, Sr, Ba, Mg or Ce, against experiment: 5 of 6 go the right way. This met our marks. The wrong one is Mg's."], "members": [{"member": "n = 0 (Hf32O64)", "r²SCAN+rVV10": -44.2, "r²SCAN": -61.7, "PBEsol": -60.8, "LDA": -49.6, "HSE06": -69.3, "RPA@r²SCAN": -45.1}, {"member": "n = 1 (Hf30Cr2O63)", "r²SCAN+rVV10": -40.4, "r²SCAN": -58.4, "PBEsol": -56.2, "LDA": -45.3, "HSE06": -69.3}, {"member": "n = 2 (Hf28Cr4O62)", "r²SCAN": -66.2, "PBEsol": -63.4, "LDA": -52.5, "HSE06": -75.4}, {"member": "n = 3 (Hf26Cr6O61)", "r²SCAN": -54.6, "PBEsol": -51.8, "LDA": -42.0, "HSE06": -65.0}]}, {"quantity": "the tetragonal (P4₂/nmc) phase's energy over the polar phase's, in meV per formula unit", "methods_and_checks": ["DFT, from structures that the learned potential PET-MAD proposed. Each semilocal functional has its own relaxations, and any other method is a single point on those of r²SCAN+rVV10. The nearest checks against measurements follow, for r²SCAN+rVV10. The tetragonal phase's energy over the monoclinic's at 0 K, against the heats of that change in hot HfO2 and ZrO2: 28% too high on 2 values (mark 30%); the change is 98% off. This missed our marks. Whether the dopants with which one lab found a high remanent polarisation (Y, La, Sr, Ba, Nd, Sm and Er) favour polar over monoclinic HfO2, at 6.25%, more than those with a low one (Al, Ga, In, Mg, Co and Ni): 42 of 42 pairs go the right way. This met our marks. The order within either group wasn't tested. Which way HfO2's phases move with more Y, Sr, Ba, Mg or Ce, against experiment: 5 of 6 go the right way. This met our marks. The wrong one is Mg's."], "members": [{"member": "n = 0 (Hf32O64)", "r²SCAN+rVV10": 81.3, "r²SCAN": 82.7, "PBEsol": 75.3, "LDA": 68.3, "HSE06": 77.2, "RPA@r²SCAN": 74.4}, {"member": "n = 1 (Hf30Cr2O63)", "note": "Its own record lists a doubt. The cell that is listed as tetragonal is so only on average. It has distorted with the cell's own period, and only 42% of the Hf and Zr that could have eight bonds keep them. An undistorted tetragonal phase would lie higher.", "r²SCAN+rVV10": 49.9, "r²SCAN": 43.8, "PBEsol": 41.2, "LDA": 43.4, "HSE06": 36.5}, {"member": "n = 2 (Hf28Cr4O62)", "note": "Its own record lists a doubt. The cell that is listed as tetragonal is so only on average. It has distorted with the cell's own period, and only 38% of the Hf and Zr that could have eight bonds keep them. An undistorted tetragonal phase would lie higher.", "r²SCAN": 1.8, "PBEsol": 0.8, "LDA": -3.4, "HSE06": 3.3}, {"member": "n = 3 (Hf26Cr6O61)", "note": "Its own record lists a doubt. The cell that is listed as tetragonal is so only on average. It has distorted with the cell's own period, and only 55% of the Hf and Zr that could have eight bonds keep them. An undistorted tetragonal phase would lie higher.", "r²SCAN": -6.6, "PBEsol": -9.7, "LDA": -19.2, "HSE06": -8.0}]}, {"quantity": "the polar phase's gap, in eV", "methods_and_checks": ["DFT, from structures that the learned potential PET-MAD proposed. Each semilocal functional has its own relaxations, and any other method is a single point on those of r²SCAN+rVV10. The gap counts a defect's level. The nearest checks against measurements follow. The HSE06 gap, against a film of Hf0.5Zr0.5O2: 6% too high on 1 value (mark 10%). This met our marks."], "members": [{"member": "n = 0 (Hf32O64)", "r²SCAN+rVV10": 4.98, "r²SCAN": 4.98, "PBEsol": 4.38, "LDA": 4.37, "HSE06": 6.14, "G₀W₀@r²SCAN": 6.47}, {"member": "n = 1 (Hf30Cr2O63)", "r²SCAN+rVV10": 2.72, "r²SCAN": 2.67, "PBEsol": 1.6, "LDA": 1.48, "HSE06": 4.56}, {"member": "n = 2 (Hf28Cr4O62)", "r²SCAN+rVV10": 2.07, "r²SCAN": 2.05, "PBEsol": 1.04, "LDA": 0.93, "HSE06": 3.97}, {"member": "n = 3 (Hf26Cr6O61)", "r²SCAN+rVV10": 2.02, "r²SCAN": 2.06, "PBEsol": 0.88, "LDA": 0.68, "HSE06": 3.91}], "agreement": {"margin": 0.03, "all methods": {"on_each_member's_sign": {"agree": 4, "disagree": 0}, "on_each_pair's_order": {"agree": 5, "disagree": 0, "too_close_to_tell": 1}}, "r²SCAN against r²SCAN+rVV10": {"on_each_member's_sign": {"agree": 4, "disagree": 0}, "on_each_pair's_order": {"agree": 5, "disagree": 0, "too_close_to_tell": 1}, "mean_difference": -0.0075, "mean_absolute_difference_as_percent_of_the_mean_size": 0.9, "mean_absolute_difference_in_changes_between_members_as_percent_of_their_mean_size": 3.0}, "PBEsol against r²SCAN+rVV10": {"on_each_member's_sign": {"agree": 4, "disagree": 0}, "on_each_pair's_order": {"agree": 6, "disagree": 0}, "mean_difference": -0.973, "mean_absolute_difference_as_percent_of_the_mean_size": 33.0, "mean_absolute_difference_in_changes_between_members_as_percent_of_their_mean_size": 17.9}, "LDA against r²SCAN+rVV10": {"on_each_member's_sign": {"agree": 4, "disagree": 0}, "on_each_pair's_order": {"agree": 6, "disagree": 0}, "mean_difference": -1.08, "mean_absolute_difference_as_percent_of_the_mean_size": 36.7, "mean_absolute_difference_in_changes_between_members_as_percent_of_their_mean_size": 24.0}, "HSE06 against r²SCAN+rVV10": {"on_each_member's_sign": {"agree": 4, "disagree": 0}, "on_each_pair's_order": {"agree": 6, "disagree": 0}, "mean_difference": 1.7, "mean_absolute_difference_as_percent_of_the_mean_size": 57.6, "mean_absolute_difference_in_changes_between_members_as_percent_of_their_mean_size": 23.8}}}, {"quantity": "the barrier to uniform reversal by the tetragonal structure, in meV per formula unit", "methods_and_checks": ["DFT, from structures that the learned potential PET-MAD proposed. Each semilocal functional has its own relaxations, and any other method is a single point on those of r²SCAN+rVV10. A barrier is its top over the starting state, so it leaves out the larger climb from any lower structure on the way. Barriers have no measured values. The nearest checks against measurements follow, for r²SCAN+rVV10. The steepest slope of a uniform reversal's energy against its polarisation, on the route where it's least, against the coercive fields along c of (111) HfO2 films with Ce, Y or Zr: 7.7 times as large on 5 values (mark 50%). This missed our marks. Films switch by nuclei and moving walls."], "members": [{"member": "n = 0 (Hf32O64)", "r²SCAN+rVV10": 85.6, "r²SCAN": 84.6, "PBEsol": 79.8, "LDA": 78.9, "HSE06": 80.2, "RPA@r²SCAN": 83.9}, {"member": "n = 1 (Hf30Cr2O63)", "note": "No value, for a reason that its own record gives."}, {"member": "n = 2 (Hf28Cr4O62)", "r²SCAN+rVV10": 105.6, "r²SCAN": 102.8, "PBEsol": 102.0, "LDA": 107.4, "HSE06": 101.0}, {"member": "n = 3 (Hf26Cr6O61)", "note": "No value, for a reason that its own record gives."}], "agreement": {"margin": 2.0, "all methods": {"on_each_member's_sign": {"agree": 2, "disagree": 0}, "on_each_pair's_order": {"agree": 1, "disagree": 0}}, "r²SCAN against r²SCAN+rVV10": {"on_each_member's_sign": {"agree": 2, "disagree": 0}, "on_each_pair's_order": {"agree": 1, "disagree": 0}, "mean_difference": -1.9, "mean_absolute_difference_as_percent_of_the_mean_size": 2.0, "mean_absolute_difference_in_changes_between_members_as_percent_of_their_mean_size": 9.0}, "PBEsol against r²SCAN+rVV10": {"on_each_member's_sign": {"agree": 2, "disagree": 0}, "on_each_pair's_order": {"agree": 1, "disagree": 0}, "mean_difference": -4.7, "mean_absolute_difference_as_percent_of_the_mean_size": 4.9, "mean_absolute_difference_in_changes_between_members_as_percent_of_their_mean_size": 11.0}, "LDA against r²SCAN+rVV10": {"on_each_member's_sign": {"agree": 2, "disagree": 0}, "on_each_pair's_order": {"agree": 1, "disagree": 0}, "mean_difference": -2.45, "mean_absolute_difference_as_percent_of_the_mean_size": 4.4, "mean_absolute_difference_in_changes_between_members_as_percent_of_their_mean_size": 42.5}, "HSE06 against r²SCAN+rVV10": {"on_each_member's_sign": {"agree": 2, "disagree": 0}, "on_each_pair's_order": {"agree": 1, "disagree": 0}, "mean_difference": -5.0, "mean_absolute_difference_as_percent_of_the_mean_size": 5.2, "mean_absolute_difference_in_changes_between_members_as_percent_of_their_mean_size": 4.0}}}, {"quantity": "the barrier to uniform reversal across the cation planes, in meV per formula unit", "methods_and_checks": ["DFT, from structures that the learned potential PET-MAD proposed. Each semilocal functional has its own relaxations, and any other method is a single point on those of r²SCAN+rVV10. A barrier is its top over the starting state, so it leaves out the larger climb from any lower structure on the way. Barriers have no measured values. The nearest checks against measurements follow, for r²SCAN+rVV10. The steepest slope of a uniform reversal's energy against its polarisation, on the route where it's least, against the coercive fields along c of (111) HfO2 films with Ce, Y or Zr: 7.7 times as large on 5 values (mark 50%). This missed our marks. Films switch by nuclei and moving walls."], "members": [{"member": "n = 0 (Hf32O64)", "r²SCAN+rVV10": 167.7, "r²SCAN": 182.0, "PBEsol": 170.5, "LDA": 166.2, "HSE06": 200.1, "RPA@r²SCAN": 180.2}, {"member": "n = 1 (Hf30Cr2O63)", "r²SCAN+rVV10": 205.0, "r²SCAN": 221.3, "PBEsol": 201.3, "LDA": 193.9, "HSE06": 237.9}, {"member": "n = 2 (Hf28Cr4O62)", "note": "Its own record lists a doubt. On the route across the cation planes, in r²SCAN+rVV10, r²SCAN, PBEsol and LDA, an atom ends on another site than its own, as when it fills a vacancy. That hop is part of the route's energies and of the charge that it moves.", "r²SCAN+rVV10": 169.0, "r²SCAN": 172.8, "PBEsol": 161.2, "LDA": 165.4, "HSE06": 183.5}, {"member": "n = 3 (Hf26Cr6O61)", "note": "No value, for a reason that its own record gives."}], "agreement": {"margin": 2.0, "all methods": {"on_each_member's_sign": {"agree": 3, "disagree": 0}, "on_each_pair's_order": {"agree": 2, "disagree": 0, "too_close_to_tell": 1}}, "r²SCAN against r²SCAN+rVV10": {"on_each_member's_sign": {"agree": 3, "disagree": 0}, "on_each_pair's_order": {"agree": 2, "disagree": 0, "too_close_to_tell": 1}, "mean_difference": 11.5, "mean_absolute_difference_as_percent_of_the_mean_size": 6.4, "mean_absolute_difference_in_changes_between_members_as_percent_of_their_mean_size": 33.5}, "PBEsol against r²SCAN+rVV10": {"on_each_member's_sign": {"agree": 3, "disagree": 0}, "on_each_pair's_order": {"agree": 2, "disagree": 0, "too_close_to_tell": 1}, "mean_difference": -2.9, "mean_absolute_difference_as_percent_of_the_mean_size": 2.6, "mean_absolute_difference_in_changes_between_members_as_percent_of_their_mean_size": 28.4}, "LDA against r²SCAN+rVV10": {"on_each_member's_sign": {"agree": 3, "disagree": 0}, "on_each_pair's_order": {"agree": 2, "disagree": 0, "too_close_to_tell": 1}, "mean_difference": -5.4, "mean_absolute_difference_as_percent_of_the_mean_size": 3.0, "mean_absolute_difference_in_changes_between_members_as_percent_of_their_mean_size": 25.7}, "HSE06 against r²SCAN+rVV10": {"on_each_member's_sign": {"agree": 3, "disagree": 0}, "on_each_pair's_order": {"agree": 2, "disagree": 0, "too_close_to_tell": 1}, "mean_difference": 26.6, "mean_absolute_difference_as_percent_of_the_mean_size": 14.7, "mean_absolute_difference_in_changes_between_members_as_percent_of_their_mean_size": 49.3}}}, {"quantity": "the barrier on the lowest free path found, in meV per formula unit", "methods_and_checks": ["DFT, from structures that the learned potential PET-MAD proposed. Each semilocal functional has its own relaxations, and any other method is a single point on those of r²SCAN+rVV10. A barrier is its top over the starting state, so it leaves out the larger climb from any lower structure on the way. On a free path the rows of atoms needn't reverse in step, so its barrier depends on the cell's size. The main method is r²SCAN+rVV10. The other methods have only the saddle that is highest in the main one. Barriers have no measured values. The nearest checks against measurements follow, for r²SCAN+rVV10. The steepest slope of a uniform reversal's energy against its polarisation, on the route where it's least, against the coercive fields along c of (111) HfO2 films with Ce, Y or Zr: 7.7 times as large on 5 values (mark 50%). This missed our marks. Films switch by nuclei and moving walls."], "members": [{"member": "n = 0 (Hf32O64)", "r²SCAN+rVV10": 60.9, "r²SCAN": 65.4, "PBEsol": 60.0, "LDA": 59.7}, {"member": "n = 1 (Hf30Cr2O63)", "note": "Its own record lists a doubt. On the free path HSE06 has only a point at the r²SCAN+rVV10 top, and is much lower there. Its own top may lie elsewhere on that path and be higher. The free path's top lies at 0.76 eV a cell in PET-MAD and 2.57 in r²SCAN+rVV10, where an atom has moved 0.24 Å from the path. So the search is a poor guide here, and it wasn't tested that this saddle still joins the two states.", "r²SCAN": 52.7, "PBEsol": 76.4, "LDA": 49.9, "HSE06": 32.6}, {"member": "n = 2 (Hf28Cr4O62)", "note": "Its own record lists a doubt. r²SCAN+rVV10 found no saddle near the free path's top, which was only relaxed across PET-MAD's path, and wasn't relaxed in other functionals. The free path's top lies at 0.71 eV a cell in PET-MAD and 1.89 in r²SCAN+rVV10, where an atom has moved 0.35 Å from the path. So the search is a poor guide here, and it wasn't tested that this saddle still joins the two states.", "HSE06": 55.5}, {"member": "n = 3 (Hf26Cr6O61)", "note": "No value, for a reason that its own record gives."}]}, {"quantity": "the polarisation that reverses by the tetragonal structure, in μC/cm²", "methods_and_checks": ["DFT, from structures that the learned potential PET-MAD proposed. Each semilocal functional has its own relaxations, and any other method is a single point on those of r²SCAN+rVV10. The nearest checks against measurements follow, for r²SCAN+rVV10. The polarisation by the tetragonal route, against spontaneous ones inferred from Y-doped HfO2 films: 12% off on 3 values (mark 20%). This met our marks. That polarisation, against √3 times the remanent one of (111) HfO2 films with Ce, Y or Zr: 2.1 times as large on 5 values (mark 20%); the changes are 46% off; 2 of 2 go the right way. This missed our marks. A remanent value counts only the part of a film that is polar and switches."], "members": [{"member": "n = 0 (Hf32O64)", "r²SCAN+rVV10": 53.9, "r²SCAN": 52.2, "PBEsol": 54.4, "LDA": 56.9}, {"member": "n = 1 (Hf30Cr2O63)", "r²SCAN+rVV10": 48.9, "r²SCAN": 46.5, "PBEsol": 49.1, "LDA": 51.8}, {"member": "n = 2 (Hf28Cr4O62)", "r²SCAN+rVV10": 40.5, "r²SCAN": 38.0, "PBEsol": 40.4, "LDA": 44.0}, {"member": "n = 3 (Hf26Cr6O61)", "r²SCAN+rVV10": 39.7, "r²SCAN": 36.7, "LDA": 42.8}], "agreement": {"margin": 0.3, "all methods": {"on_each_member's_sign": {"agree": 4, "disagree": 0}, "on_each_pair's_order": {"agree": 6, "disagree": 0}}, "r²SCAN against r²SCAN+rVV10": {"on_each_member's_sign": {"agree": 4, "disagree": 0}, "on_each_pair's_order": {"agree": 6, "disagree": 0}, "mean_difference": -2.4, "mean_absolute_difference_as_percent_of_the_mean_size": 5.2, "mean_absolute_difference_in_changes_between_members_as_percent_of_their_mean_size": 7.8}, "LDA against r²SCAN+rVV10": {"on_each_member's_sign": {"agree": 4, "disagree": 0}, "on_each_pair's_order": {"agree": 6, "disagree": 0}, "mean_difference": 3.12, "mean_absolute_difference_as_percent_of_the_mean_size": 6.8, "mean_absolute_difference_in_changes_between_members_as_percent_of_their_mean_size": 3.7}, "PBEsol against r²SCAN+rVV10": {"on_each_member's_sign": {"agree": 3, "disagree": 0}, "on_each_pair's_order": {"agree": 3, "disagree": 0}, "mean_difference": 0.2, "mean_absolute_difference_as_percent_of_the_mean_size": 0.6, "mean_absolute_difference_in_changes_between_members_as_percent_of_their_mean_size": 4.5}}}, {"quantity": "the polarisation that reverses across the cation planes, in μC/cm²", "methods_and_checks": ["DFT, from structures that the learned potential PET-MAD proposed. Each semilocal functional has its own relaxations, and any other method is a single point on those of r²SCAN+rVV10. The nearest checks against measurements follow, for r²SCAN+rVV10. The polarisation by the tetragonal route, against spontaneous ones inferred from Y-doped HfO2 films: 12% off on 3 values (mark 20%). This met our marks. That polarisation, against √3 times the remanent one of (111) HfO2 films with Ce, Y or Zr: 2.1 times as large on 5 values (mark 20%); the changes are 46% off; 2 of 2 go the right way. This missed our marks. A remanent value counts only the part of a film that is polar and switches."], "members": [{"member": "n = 0 (Hf32O64)", "r²SCAN+rVV10": 68.2, "r²SCAN": 69.3, "PBEsol": 67.7, "LDA": 67.4}, {"member": "n = 1 (Hf30Cr2O63)", "r²SCAN+rVV10": 73.6, "r²SCAN": 75.1, "PBEsol": 73.6, "LDA": 73.3}, {"member": "n = 2 (Hf28Cr4O62)", "note": "Its own record lists a doubt. On the route across the cation planes, in r²SCAN+rVV10, r²SCAN, PBEsol and LDA, an atom ends on another site than its own, as when it fills a vacancy. That hop is part of the route's energies and of the charge that it moves.", "r²SCAN+rVV10": 74.9, "r²SCAN": 75.7, "PBEsol": 74.9, "LDA": 75.1}, {"member": "n = 3 (Hf26Cr6O61)", "note": "Its own record lists a doubt. In images of the route across the cation planes, the DFT code warned of lower_energy_magnetic_state.", "r²SCAN+rVV10": 79.8, "r²SCAN": 80.8}], "agreement": {"margin": 0.3, "all methods": {"on_each_member's_sign": {"agree": 4, "disagree": 0}, "on_each_pair's_order": {"agree": 6, "disagree": 0}}, "r²SCAN against r²SCAN+rVV10": {"on_each_member's_sign": {"agree": 4, "disagree": 0}, "on_each_pair's_order": {"agree": 6, "disagree": 0}, "mean_difference": 1.1, "mean_absolute_difference_in_changes_between_members_as_percent_of_their_mean_size": 6.1}, "PBEsol against r²SCAN+rVV10": {"on_each_member's_sign": {"agree": 3, "disagree": 0}, "on_each_pair's_order": {"agree": 3, "disagree": 0}, "mean_difference": -0.167, "mean_absolute_difference_as_percent_of_the_mean_size": 0.2, "mean_absolute_difference_in_changes_between_members_as_percent_of_their_mean_size": 7.5}, "LDA against r²SCAN+rVV10": {"on_each_member's_sign": {"agree": 3, "disagree": 0}, "on_each_pair's_order": {"agree": 3, "disagree": 0}, "mean_difference": -0.3, "mean_absolute_difference_as_percent_of_the_mean_size": 0.6, "mean_absolute_difference_in_changes_between_members_as_percent_of_their_mean_size": 14.9}}}]}